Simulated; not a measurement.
{"material": "amorphous Si₇₆H₂₄ at 2.041 g/cm³", "nominal_atomic_percent": {"H": 24.0, "Si": 76.0}, "how_its_cells_were_made": "Learned potentials (NEPs) cooled 6 melts of about 118 atoms (starting temperature 1900 to 2300 K) at 4.5 to 81 K/ps, at the stated density. Of several coolings of each, the amorphous one of lowest energy was annealed by the learned potential PET-MAD. The amorphous ones were 6 from NEP89. VASP, in r²SCAN+rVV10 without spin, then relaxed each glass's atoms at 0 K. Springs hindered gas molecules from forming while it was hot. The density is an input. So fast a quench leaves far more dangling bonds than a real film has, and the composition may really crystallise or unmix.", "cell": "Number 2 of 6. One cell's values scatter about the glass's.", "atoms_in_the_cell": {"H": 28, "Si": 89}, "structure": {"method": "A learned potential's quench, last relaxed in r²SCAN+rVV10 by our DFT code.", "cubic_cell_side_angstrom": 12.717, "positions_angstrom": {"H": [[0.04, 11.73, 3.58], [10.47, 7.31, 0.83], [10.84, 11.16, 10.99], [6.0, 7.22, 11.53], [0.88, 0.58, 0.24], [9.88, 10.78, 8.69], [4.48, 7.23, 0.83], [2.32, 7.98, 1.3], [10.73, 11.07, 3.26], [0.89, 12.22, 7.84], [11.23, 11.44, 1.16], [12.05, 7.01, 9.63], [1.49, 0.77, 10.57], [11.67, 9.27, 2.11], [2.97, 9.19, 10.24], [11.66, 9.23, 10.4], [1.7, 10.87, 1.8], [12.23, 8.23, 3.69], [3.57, 5.66, 4.73], [3.33, 10.85, 11.9], [11.01, 9.5, 12.55], [9.5, 7.6, 3.94], [4.67, 9.49, 9.21], [12.51, 8.81, 8.06], [9.1, 9.78, 11.24], [9.48, 1.65, 8.88], [2.16, 7.82, 12.03], [1.2, 10.53, 9.51]], "Si": [[6.33, 6.93, 3.36], [8.58, 9.24, 6.2], [1.88, 11.24, 8.39], [6.28, 2.03, 0.3], [1.83, 8.01, 5.89], [2.55, 1.58, 9.86], [9.21, 0.98, 2.54], [11.13, 7.84, 10.44], [3.48, 5.55, 7.87], [9.0, 3.19, 5.94], [2.87, 7.8, 10.72], [7.58, 0.04, 8.0], [9.31, 11.19, 7.36], [4.2, 4.81, 12.34], [8.55, 6.44, 3.96], [11.62, 6.03, 6.81], [1.78, 6.78, 1.99], [11.2, 4.57, 8.6], [0.19, 5.53, 0.79], [4.82, 6.55, 10.91], [9.65, 7.33, 7.04], [6.32, 5.77, 7.02], [8.47, 5.52, 6.13], [0.79, 3.65, 12.08], [9.08, 5.14, 9.59], [10.34, 0.97, 0.4], [3.27, 5.0, 1.84], [0.45, 7.53, 7.64], [10.07, 12.42, 11.11], [12.66, 2.56, 2.47], [2.82, 9.93, 6.69], [10.86, 12.27, 5.95], [8.12, 5.53, 0.57], [8.09, 10.16, 4.07], [5.43, 11.98, 7.55], [3.42, 0.95, 2.26], [7.55, 2.09, 11.1], [9.29, 4.82, 2.52], [5.54, 8.06, 1.46], [10.92, 1.88, 6.13], [5.37, 4.9, 2.83], [6.54, 10.94, 11.34], [6.56, 8.2, 6.93], [3.76, 12.46, 9.16], [7.06, 0.5, 1.87], [0.03, 1.87, 4.69], [7.21, 3.65, 9.39], [5.48, 5.24, 9.1], [4.33, 11.81, 11.35], [3.73, 6.71, 5.79], [9.06, 7.49, 9.37], [2.89, 11.35, 2.57], [3.03, 2.9, 11.71], [5.73, 10.39, 4.21], [4.15, 1.11, 0.03], [1.59, 3.62, 4.9], [4.97, 10.28, 2.01], [1.47, 2.9, 8.38], [4.95, 9.67, 7.76], [0.71, 7.39, 3.98], [10.78, 10.02, 1.2], [11.94, 2.41, 8.1], [6.07, 3.13, 4.09], [5.35, 8.21, 4.99], [4.83, 12.3, 5.28], [9.72, 4.97, 11.78], [5.45, 3.49, 6.31], [7.63, 7.88, 0.44], [12.6, 5.33, 4.71], [2.66, 11.47, 4.94], [6.88, 11.12, 0.93], [12.56, 1.65, 0.35], [8.52, 9.61, 1.79], [2.24, 3.05, 2.7], [10.64, 1.59, 9.84], [9.7, 11.89, 3.95], [7.3, 2.37, 7.39], [7.85, 12.6, 10.35], [0.39, 12.29, 4.93], [11.64, 4.64, 2.61], [3.03, 3.58, 6.73], [0.54, 4.54, 9.85], [11.21, 6.64, 12.43], [7.89, 8.93, 11.01], [1.77, 6.44, 9.21], [9.74, 2.69, 11.72], [6.18, 4.29, 0.74], [5.41, 1.0, 3.5], [8.44, 2.96, 3.66]]}}, "density": {"method": "It's an input.", "g_per_cm3": 2.04}, "pressure": {"method": "The static pressure at that density, in r²SCAN+rVV10 by our DFT code.", "known_error": "It was within 1.5 GPa of VASP's in 19 films. It depends on the quench, and isn't a prediction of a deposited film's stress.", "gpa": 1.2}, "thermal_conductivity": {"method": "Calculated by the harmonic theory of Allen and Feldman, in r²SCAN+rVV10 without spin, by our plane-wave PAW DFT code. That relaxed the cell's atoms again at its volume, to 0.003 eV/Å, and found its force constants by perturbation theory, at 500 eV and the k-point (¼, ¼, ¼). They were interpolated to 4×4×4 wavevectors, with the long-ranged forces of the Born charges. A mode's diffusivity sums its couplings to the others by the heat flux, and we gave that sum's delta function a Gaussian's standard deviation of 1.2 meV, which is four spacings of the lower half of the modes. The modes have Bose–Einstein statistics, and the structure is frozen at every temperature. Anharmonicity, the long free paths of sound waves, any electrons' heat and a film's interfaces are left out.", "known_error": "It failed its check, and can read far too low. For 17 films of silicon nitride, silicon and carbon at room temperature, it gave a median 0.7 of the measured value, and 0.4 to 1.0 for eight in ten. It told them apart no better than one constant does. Hydrogenated silicon came out at a third of the measured value, and a bulk diamond-like carbon at under a tenth. Three carbon films read 0.8 to 1.5 at room temperature, and 0.4 to 0.9 at 100 K.", "cautions": ["Some of these results are doubtful; see the notes after them."], "at_300_k_w_per_m_k": 0.555, "along_x_y_and_z_at_300_k_w_per_m_k": [0.539, 0.533, 0.593], "by_temperature_w_per_m_k": {"100 K": 0.339, "150 K": 0.438, "200 K": 0.497, "250 K": 0.532, "300 K": 0.555, "400 K": 0.58, "500 K": 0.593, "600 K": 0.601}, "notes_on_the_results": {"cautions": ["In this cell, halving or doubling the Gaussian changes the value at 100 K by 11%."]}}, "dielectric_response": {"method": "Perturbation theory in r²SCAN+rVV10 by our DFT code, on a shifted 2×2×2 mesh, with the ions' part from the harmonic modes at Γ. One soft mode can dominate that part in a cell.", "known_error": "These weren't checked against measurements, and defect levels in a quenched cell's gap can inflate them. In 16 cells the electronic constant was a median 7% above that of a method in VASP, and the static one 11%.", "electronic_dielectric_constant": 11.3, "static_dielectric_constant": 12.3, "mean_born_charges_e": {"H": -0.6, "Si": 0.19}}, "run_times": ["r²SCAN+rVV10 relaxation, perturbation theory with a field and Allen–Feldman sums in our DFT code (117 atoms): 1,673 s on 16 vCPUs (AMD EPYC)."]}